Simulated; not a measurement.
{"formula": "TcSeS", "space_group": "F-43m", "property": "refractive index and optical absorption", "method": {"name": "r²SCAN by independent particles, moved to HSE06's gap, without excitons, local fields, phonons or spin–orbit coupling", "program": "dft", "known_error": "In our tests on 54 crystals with direct gaps over 1.2 eV, it missed the refractive index measured below the gap by 3% on average, while Abbe numbers were about a quarter too high, and absorption near the edge was often only half the measured."}, "caution": "Some of these results are doubtful; see the notes after them.", "structure": {"cell": {"a": 9.691}, "sites": [["Tc", "16e", 0.1016, 0.1016, 0.1016], ["Se", "16e", 0.3699, 0.3699, 0.3699], ["S", "16e", 0.8678, 0.8678, 0.8678]], "relaxed_in": "r²SCAN", "starting_structure": "a guess, made by putting other elements into another crystal's structure, and relaxing or resizing it with learned potentials"}, "values": {"refractive_index_at_long_wavelengths": 4.08, "electronic_permittivity": 16.6, "refractive_index_at_589_nm": 4.42, "abbe_number": null, "onset_of_direct_absorption_at_1_per_μm_eV": 0.97, "onset_above_band_gap_eV": 0.35, "onset_of_direct_absorption_at_10_per_μm_eV": 1.51, "direct_absorption_at_589_nm_per_μm": 33, "efficiency_of_an_ideal_solar_cell_0.5_μm_thick_by_direct_absorption_percent": 15.7}, "ground_state": {"method": "r²SCAN", "program": "dft", "energy_above_hull_meV_per_atom": 0, "magnetic_order": "none"}, "notes_on_the_results": {"notes": ["Every transition is moved up by 0.36 eV, which makes the least direct gap 0.97 eV, as in HSE06. The band gap in HSE06 is 0.62 eV, and without phonons nothing is absorbed between the two.", "The transition across r²SCAN's least direct gap, at Γ, is weak: its Kane energy 2|p|²/m is 0.39 eV, as a mean over polarisations. Several states lie at each end, and the Kane energy is summed over those at one end. The first transition at that point whose mean Kane energy is 1 eV or more lies 1.63 eV higher.", "Up to 8 eV, the mean ε₂, smoothed by 0.1 eV, has 5 peaks, of which the lowest in energy and the most prominent are 16 at 2.3 eV, 16 at 2.8 eV, 23 at 3.5 eV and 13 at 4.7 eV.", "Light of 589 nm lies above the direct gap, so the index there is the real part of a complex one, which we haven't tested and which can change fast with the wavelength. The index doesn't rise from 656 nm to 486, where it is 4.66 and 3.94, so it has no Abbe number.", "Sunlight (AM1.5G) offers 61.4 mA/cm² above the band gap of 0.62 eV, of which a film 500 nm thick on a mirror, with no reflection at its front, absorbs 49.2 by direct transitions. With only the radiative loss of a perfect absorber with that gap, a film's efficiency would be 15.7%.", "Spin–orbit coupling, which is left out, narrows the band gap by 0.07 eV, and may move the onsets by as much.", "The onsets share the error of HSE06's gap. In our tests on 27 semiconductors to which it gave under 1 eV, HSE06 missed the measured gap by 0.2 eV on average.", "The remaining notes are on the crystal's structure and ground state.", "In r²SCAN, a gap as narrow as this crystal's is often half the real one, or less."]}, "run_times": {"this_property": ["HSE06 single point, 2 runs (12 atoms, 4×4×4 k-mesh): 31 to 46 s each on 16 vCPUs (Intel Xeon).", "HSE06 single point with band energies (12 atoms, 4×4×4 k-mesh, bands at 2 k-points): 74 s on 16 vCPUs (Intel Xeon).", "r²SCAN single point with independent-particle optics (12 atoms, 5×5×5 k-mesh, 139 bands, k·p interpolation between the k-points): 49 s on 4 vCPUs (Intel Xeon).", "r²SCAN single point with independent-particle optics (12 atoms, 5×5×5 k-mesh, 1 k-point for the optics, 38 empty bands): 25 s on 4 vCPUs (Intel Xeon).", "Together these used 45 vCPU-minutes."]}}